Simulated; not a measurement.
{"formula": "AgCuF3", "space_group": "C2/m", "property": "orbital make-up of the electronic states", "method": {"name": "r²SCAN+U (U = 3 eV on Cu), with Löwdin's projections of the states", "program": "our DFT code", "known_error": "In our tests on eleven compounds of Cr to Ni, VASP's U, which acts on other orbitals than our DFT code's, gave the d states 1 to 9 points more of the valence edge, in one made the lowest empty state another band's, and moved the d states' centre up by up to 0.4 eV and the anion's p down by up to 0.6 in the five where those were compared, while another choice of orbitals often changes a share by 10 to 60% of itself."}, "notes": ["Our DFT code projects the states on free atoms' orbitals, made orthogonal by Löwdin's method, and our own script averages over energy, so counts and shares are approximate.", "A shell's centre is the mean energy of the middle 80% of its filled states, over all its element's atoms, and its marks are the means around their 10% and 90% points. Its count includes its share of the bonds, so a formally empty shell has one too.", "What a shell has below the lowest energy that is counted, as in the 2s bands of N, O and F, is left out, so its count can be short.", "Energies are from the valence-band top, and states are counted down to −12 eV. A shell may have gaps between its marks, so its centre is a mean and needn't be a level. Weight in a distant band can pull a mark far out, and the centre too.", "The U lowers the filled states of the shell that it acts on and raises the empty ones, so these figures depend on its size.", "The shares of the highest filled and the lowest empty state are means over any states that are degenerate with them. Those within 0.3 eV can differ, since a flatter band nearby can outweigh that state.", "The rest of the states lies in shells that aren't named, such as most elements' outer s, or in no orbital, as between the atoms. At the lowest empty state it is so large that the named shells are a poor description. Most metals' empty p shells aren't projected on, so their neighbours' counts and shares take in part of that weight.", "The remaining notes are on the crystal's structure and ground state.", "In our tests on five chlorides and bromides, the gap in r²SCAN with a U was up to 1.5 eV too narrow. We have tested no fluoride, whose gap may be several eV too narrow.", "r²SCAN+U can choose the wrong magnetic order, or give one to a crystal that really has none.", "Where Cu is beyond divalent, the gap and the moments can be false: r²SCAN with a U gave both to LaCuO₃, whose films are paramagnetic metals (Wang et al., arXiv:2504.07369, 2025)."], "caution": "The crystal's structure or ground state is in some doubt; see the notes after the results.", "structure": {"cell": {"a": 10.542, "b": 3.888, "c": 6.436, "beta": 103.32}, "sites": [["Ag", "4i", 0.1157, 0, 0.4177], ["Cu", "4i", 0.3716, 0, 0.0816], ["F", "4i", 0.1453, 0, 0.9287], ["F", "4i", 0.3462, 0, 0.361], ["F", "4i", 0.41, 0, 0.8081]], "relaxed_in": "r²SCAN+U (U = 3 eV on Cu)", "starting_structure": "a calculated one from the Alexandria database"}, "values": {"filled_shells": {"Ag 4d": {"electrons_per_atom": 9.9, "centre_eV": -1.29, "lower_mark_eV": -3.0, "upper_mark_eV": -0.4}, "Cu 3d": {"electrons_per_atom": 9.1, "centre_eV": -3.91, "lower_mark_eV": -6.3, "upper_mark_eV": -2.0}, "F 2p": {"electrons_per_atom": 5.7, "centre_eV": -4.22, "lower_mark_eV": -6.1, "upper_mark_eV": -2.0}}, "shares_within_0.3_eV_of_the_valence_band_top_percent": {"Ag 4d": 73, "F 2p": 25, "Cu 3d": 1, "the rest": 1}, "shares_within_0.3_eV_of_the_conduction_band_bottom_percent": {"Cu 3d": 75, "F 2p": 18, "Ag 4d": 1, "the rest": 6}, "shares_of_the_highest_filled_state_percent": {"Ag 4d": 71, "F 2p": 27, "Cu 3d": 1}, "shares_of_the_lowest_empty_state_percent": {"Ag 4d": 6, "Cu 3d": 2, "F 2p": 2, "the rest": 90}}, "ground_state": {"method": "r²SCAN+U", "program": "our DFT code", "energy_above_hull_meV_per_atom": 15, "magnetic_order": "antiferromagnetic"}, "notes_on_the_results": {"notes": ["The remaining notes are on the crystal's structure and ground state.", "Another structure of this formula, one from the Materials Project in space group P-1, lies 15 meV per atom below the crystal.", "The electrons with a U may settle in several states, and this is the lowest that a search found in this cell."]}, "run_times": {"this_property": ["Our DFT code, r²SCAN+U single point with density of states (20 atoms, 80 k-points, 891-point k-mesh for the density of states, spin-polarised): 3.1 min on 16 vCPUs (Intel Xeon)."]}}